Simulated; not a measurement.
{"formula": "Ti6AsN4", "space_group": "Cmcm", "property": "Bader charges", "method": {"name": "r²SCAN, with Bader's analysis of the density", "program": "our DFT code", "known_error": "In our tests on over 100 crystals, our DFT code's and VASP's mean charges of an element differed by 0.01 e in the median, and by about 0.3 e at most, in perchlorates, where our DFT code's match a calculation with all the electrons."}, "notes": ["Sites are numbered by element in the order of the structure's list, and are given only where an element's atoms differ by 0.05 e or more.", "A Bader charge is not an oxidation state: in a salt it's usually smaller, and in an alloy it also counts how the atoms share the space.", "Our own script averages the atoms' charges, and gives any maximum of the density on a bond between two like atoms of a non-metal or metalloid to those atoms.", "Electrons between the atoms, as in an electride, count as an atom's unless the density has a maximum there."], "values": {"mean_charges_e": {"Ti": 1.53, "As": -1.75, "N": -1.86}, "charges_of_unlike_sites_e": {"Ti1": 1.74, "Ti2": 1.15, "Ti3": 1.7, "Ti4": 1.45}, "mean_basin_volumes_Å3": {"Ti": 9.1, "As": 22.1, "N": 11.7}}, "structure": {"cell": {"a": 3.133, "b": 10.061, "c": 15.702}, "sites": [["Ti", "4a", 0, 0, 0], ["Ti", "4c", 0, 0.1412, 0.25], ["Ti", "8f", 0, 0.2786, 0.5799], ["Ti", "8f", 0, 0.4607, 0.149], ["As", "4c", 0, 0.8348, 0.25], ["N", "8f", 0, 0.0902, 0.1221], ["N", "8f", 0, 0.3613, 0.0386]], "relaxed_in": "r²SCAN", "starting_structure": "a calculated one from the Alexandria database"}, "ground_state": {"method": "r²SCAN", "program": "our DFT code", "energy_above_hull_meV_per_atom": 49, "magnetic_order": "none"}, "run_times": {"this_property": ["Our DFT code, r²SCAN single point with Bader charges (22 atoms, 384 k-points): 18 s on 16 vCPUs (AMD EPYC)."]}}